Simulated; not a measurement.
{"formula": "La2RuZn", "space_group": "P2_1/m", "property": "electron–phonon coupling and superconductivity", "method": {"name": "An attempt at harmonic phonons and their coupling to the electrons by linear response in r²SCAN, without spin–orbit coupling", "program": "dft", "known_error": "In our tests, several metals that have been made had an imaginary phonon in PBEsol, and of the 48 that didn't, three had one in r²SCAN."}, "values": {"electron_phonon_coupling_lambda": null, "superconducting_temperature_K": null}, "structure": {"cell": {"a": 6.233, "b": 4.042, "c": 8.605, "beta": 110.4}, "sites": [["La", "2e", 0.1842, 0.25, 0.4071], ["La", "2e", 0.7288, 0.25, 0.9524], ["Ru", "2e", 0.1105, 0.25, 0.7784], ["Zn", "2e", 0.6472, 0.25, 0.284]], "relaxed_in": "r²SCAN", "starting_structure": "a calculated one from the Open Quantum Materials Database"}, "ground_state": {"method": "r²SCAN", "program": "dft", "energy_above_hull_meV_per_atom": 68, "magnetic_order": "none"}, "notes_on_the_results": {"notes": ["No value is given. In r²SCAN it has an imaginary harmonic phonon, of 2.6i meV at q = (0, 0.33, 0) in the reciprocal axes of the cell that is given. The crystal may distort, or be held by its atoms' own motion, or the functional may be wrong. A mode this small can also come from too few k-points. In that phonon, Ru has 52% of the atoms' mean square displacement, La 34% and Zn 14%. That displacement is 88% in the plane of a and c and 12% along b. Of the mean square motion between Ru and its nearest neighbours (Zn and La), 37% is along the bonds and the rest across them. For the linear response, the crystal was first relaxed again in r²SCAN, where its volume is 0.1% larger."]}, "run_times": {"this_property": ["r²SCAN single point (8 atoms, 50 k-points): 9 s on 4 vCPUs (Intel Xeon).", "r²SCAN single point (8 atoms, 420 k-points): 15 s on 16 vCPUs (Intel Xeon).", "r²SCAN relaxation (8 atoms, 200 k-points, 5 steps): 35 s on 16 vCPUs (Intel Xeon).", "r²SCAN DFPT electron–phonon coupling with its ground state, Boltzmann resistivity and Eliashberg equations, stopped early after an imaginary phonon (8 atoms, 243 k-points, 9-point q-mesh): 5.6 min on 60 vCPUs (Intel Xeon).", "Together these used 5.8 vCPU-hours."]}}